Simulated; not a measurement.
{"formula": "ScAuSn", "space_group": "P6_3mc", "property": "Mössbauer parameters", "of": {"nucleus": "197Au"}, "method": {"name": "r²SCAN", "program": "dft", "known_error": "Those of linear gold(I) were 11 to 38% too small, and those of square-planar gold(III) up to 1.9 mm/s off, most of all where the measured one is near zero."}, "notes": ["Spin–orbit coupling is left out, which can move the gradients at and beside Au and Sn. In our tests it moved some heavy elements' by next to nothing, and Bi's in Bi₂Se₃ by over half.", "The line was fitted to shifts from −1.47 to +2.45 mm/s, so one outside that range may be further off."], "structure": {"cell": {"a": 4.543, "c": 7.205}, "sites": [["Sc", "2a", 0, 0, 0], ["Au", "2b", "1/3", "2/3", 0.157], ["Sn", "2b", "1/3", "2/3", 0.7695]], "relaxed_in": "r²SCAN", "starting_structure": "a calculated one from the Open Quantum Materials Database"}, "values": {"sites": {"Au": {"isomer_shift_mm_per_s": null, "quadrupole_splitting_mm_per_s": 0.35, "Vzz_1e21_V_per_m2": 3.32, "asymmetry": 0, "Vzz_axis": "along c (towards a neighbouring Sn)"}}}, "ground_state": {"method": "r²SCAN", "program": "dft", "energy_above_hull_meV_per_atom": 95, "magnetic_order": "none"}, "notes_on_the_results": {"notes": ["The parameters are for atoms at rest. Velocities are for the γ ray of 77.3 keV. The splitting has the sign of eQVzz, for the ground level's tabulated quadrupole moment Q of +547 mb (Stone, IAEA, INDC(NDS)-0833, 2021).", "At Au the isomer shift comes out as +3.57 mm/s.", "By Löwdin's projections in the DFT code, Au's d orbitals hold 9.59 electrons, and dxy + dx²−y² − (dxz + dyz)/2 − dz² is −0.05, with z along the axis of Vzz. These counts move charge from anions to cations, so they compare only between sites with like neighbours, and to about 0.03 electron. A positive imbalance makes Vzz more positive, but uneven p orbitals, which aren't counted, often outweigh it.", "The isomer shift is against a source in Pt, from the density at the nucleus by a straight line that is fitted to the measured shifts of 12 sites. It misses those by nearly a fifth of their range, so the shift isn't given as a value.", "The remaining notes are on the crystal's structure and ground state.", "The crystal lies 95 meV per atom above another structure of this formula, a measured one (COD 1510293) in space group F-43m."]}, "run_times": {"this_property": ["r²SCAN single point with electric field gradients (6 atoms, 3,888 k-points): 65 s on 4 vCPUs (Intel Xeon).", "r²SCAN single point with electric field gradients on a coarser k-mesh as a check (6 atoms, 1,764 k-points): 30 s on 4 vCPUs (Intel Xeon).", "r²SCAN single point (6 atoms, 847 k-points): 23 s on 4 vCPUs (Intel Xeon).", "Together these used 7.9 vCPU-minutes."]}}